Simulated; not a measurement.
{"formula": "Y2O3", "space_group": "Ia-3", "property": "a calculation that gave no result", "of": "the gap's shift by zero-point motion and by warming, and its slope", "method": {"name": "the gap with temperature, starting from the crystal as relaxed in r²SCAN", "program": "ABINIT 10.8.3", "settings": {"functional": "PBEsol"}, "in_general": "Second-order perturbation theory (Allen, Heine and Cardona, non-adiabatic) shifts the ground state's band edges by PBEsol's or r²SCAN's harmonic phonons, corrected for long polar waves. Thermal expansion comes from a learned potential, which relaxes the crystal itself, and its effect from the ground state's method. Anharmonicity, spin–orbit coupling and excitons are omitted. PBE's zero-point shifts mostly lie within 25% of measured ones (Miglio and others, 2020), and slopes are usually too gentle. A run that names no functional takes r²SCAN where the tool allows that for the crystal, and otherwise PBEsol. In our tests on 15 crystals, r²SCAN's zero-point shifts were 40% over measured ones at the median. PBEsol's shifts are ABINIT's or Quantum ESPRESSO 7.5's, with our own pseudopotentials. r²SCAN's are VASP's, from displaced supercells. Our scripts join the sums and work out α, the expansion, supercells' force constants and, outside ABINIT, the longest waves."}, "notes": ["Its times may leave out other runs that it had begun."], "structure": {"cell": {"a": 10.61}, "sites": [["Y", "8a", 0, 0, 0], ["Y", "24d", 0.2825, 0, 0.25], ["O", "48e", 0.0983, 0.1408, 0.6299]], "relaxed_in": "r²SCAN", "starting_structure": "a measured one from the Crystallography Open Database"}, "notes_on_the_results": {"notes": ["It was stopped before it finished."]}, "run_times": {"this_calculation": ["ABINIT, PBEsol DFPT Allen–Heine–Cardona gap renormalisation with its ground state and phonons, unfinished (40 atoms, 2×2×2 k-mesh, 2×2×2 q-mesh): 20 h on 60 vCPUs (Intel Xeon)."]}}